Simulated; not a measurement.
{"formula": "Hf3Fe2Si3", "space_group": "Cmcm", "property": "orbital make-up of the electronic states", "method": {"name": "r²SCAN, with Löwdin's projections of the states", "program": "our DFT code", "known_error": "In our tests on 61 crystals, our DFT code and VASP agreed within 0.05 eV on a centre and 1 point on a share nine times in ten, but another choice of orbitals often changes a share by 10 to 60% of itself, and typically moves a centre by 0.1 eV, or by 0.3 for an early metal's d and 0.7 for a metal's p."}, "notes": ["Our DFT code projects the states on free atoms' orbitals, made orthogonal by Löwdin's method, and our own script averages over energy, so counts and shares are approximate.", "A shell's centre is the mean energy of the middle 80% of its filled states, over all its element's atoms, and its marks are the means around their 10% and 90% points. Its count includes its share of the bonds, so a formally empty shell has one too.", "Energies are from the Fermi level, and states are counted down to −12 eV, or −17 for Hf 5d and Si 3p. A shell may have gaps between its marks, so its centre is a mean and needn't be a level. Weight in a distant band can pull a mark far out, and the centre too.", "Densities of states are of both spins, and are converged to about 5%, except beside narrow peaks and in dips. Those at the Fermi level are averaged over about 0.1 eV, so beside a steep edge they take in its tail.", "The rest of the states lies in shells that aren't named, such as most elements' outer s, or in no orbital, as between the atoms. Most metals' empty p shells aren't projected on, so their neighbours' counts and shares take in part of that weight.", "These states are calculated without spin–orbit coupling, which would split Hf 5d.", "The remaining notes are on the crystal's structure and ground state.", "r²SCAN puts the magnetic metals Cr, Fe and Co too low in energy beside many of their compounds, so one that has been made can seem unstable, most of all where that element is among its competing phases.", "r²SCAN can give a metal moments that are too large, or that the real one lacks, and can choose the wrong order."], "caution": "The crystal's structure or ground state is in some doubt; see the notes after the results.", "structure": {"cell": {"a": 3.803, "b": 9.994, "c": 12.963}, "sites": [["Hf", "4c", 0, 0.1328, 0.25], ["Hf", "8f", 0, 0.4227, 0.116], ["Fe", "8f", 0, 0.2774, 0.5839], ["Si", "4c", 0, 0.8349, 0.25], ["Si", "8f", 0, 0.1097, 0.0422]], "relaxed_in": "r²SCAN", "starting_structure": "a calculated one from the Materials Project"}, "values": {"filled_shells": {"Hf 5d": {"electrons_per_atom": 3.2, "centre_eV": -2.54, "lower_mark_eV": -6.9, "upper_mark_eV": -0.5}, "Fe 3d": {"electrons_per_atom": 6.9, "centre_eV": -2.35, "lower_mark_eV": -4.3, "upper_mark_eV": -0.7}, "Si 3p": {"electrons_per_atom": 3.1, "centre_eV": -3.72, "lower_mark_eV": -6.6, "upper_mark_eV": -1.5}}, "states_at_the_fermi_level_per_eV_per_atom": 0.42, "mean_states_per_eV_per_atom_in_ranges_from_the_fermi_level": {"−1.5 to 0 eV": 0.74, "−0.3 to 0 eV": 0.41, "0 to 0.3 eV": 0.51, "0 to 1.5 eV": 0.54}, "shares_at_the_fermi_level_percent": {"Fe 3d": 43, "Hf 5d": 42, "Si 3p": 8, "the rest": 7}, "states_at_the_fermi_level_per_eV_per_atom_of_its_element": {"Hf 5d": 0.48, "Fe 3d": 0.72, "Si 3p": 0.085}}, "ground_state": {"method": "r²SCAN", "program": "our DFT code", "energy_above_hull_meV_per_atom": 26, "magnetic_order": "antiferromagnetic"}, "notes_on_the_results": {"notes": ["Within 1.5 eV of the Fermi level the density of states, per eV and atom and averaged over about 0.1 eV, is highest (1.00) at −1.15 eV. Within 1.5 eV of the Fermi level it is lowest (0.38) at −0.10 eV.", "The remaining notes are on the crystal's structure and ground state.", "In its magnetic order, a distortion shifts atoms by up to 0.02 Å, which is averaged out in the structure that is given."]}, "run_times": {"this_property": ["Our DFT code, r²SCAN single point with density of states (32 atoms, 105 k-points, 585-point k-mesh for the density of states, spin-polarised): 3.8 min on 16 vCPUs (AMD EPYC)."]}}